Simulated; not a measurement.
{"step": "CHCOH* → CCOH* + H*", "face": "Cu(111)", "about": "Part of a network of reactions for the thermal atomic layer deposition of Cu on itself. The slab was cut from the crystal at rev-vdW-DF2's lattice (a = 3.608 Å), and is 6.2 Å thick, with its lowest 50% of atoms held. In rev-vdW-DF2's tests of this slab with Cl, CO and an adatom, a finer k-mesh than the energies' moved an energy of adsorption by up to 0.02 eV (1.4%), a wider cell (where the site was the same) by 0.03 eV (2.2%), and more held layers by 0.04 eV (3.0%), where the percentages are of those energies' mean size.", "method": "Plane-wave PAW DFT in our DFT code. rev-vdW-DF2 made the structures and vibrations, from starts that learned potentials proposed, and r²SCAN+rVV10, optB88-vdW and RPBE are single points on those structures. optB88-vdW is close kin to rev-vdW-DF2, so their agreement shows little, and RPBE has no dispersion, so it binds large fragments too weakly. A star marks what is adsorbed. Each fragment is alone in its cell on a clean face, where a film that grows is crowded and rough. Energies are electronic, with no zero-point energy unless they say so. The slab is Cu64, with its lowest 32 atoms held, in a cell of 0.90 nm² by 22.5 Å, with a dipole correction. Its k-mesh is 2×2 shifted for structures and 4×4 shifted for energies, which are extrapolated from a Gaussian smearing of 0.2 eV. Each energy had a search for lower electronic states. rev-vdW-DF2's also tested for a magnet, and the other methods have spin only where it found one. Wavenumbers are with the slab held still, so by the reduced mass the stretch of a bond to one of its atoms is too low, by up to about half where that atom is much the lighter. Reactants and products are each at their lowest found, and apart, from runs that aren't among those timed here. Free molecules and solids were relaxed in rev-vdW-DF2 too, in cells and meshes of their own, and each method has one cutoff for them and the slab. Atoms count as bonded within 1.22 times the sum of their covalent radii plus 0.1 Å, and hollows of different stacking aren't told apart.", "search": "The learned potential PET-MAD began 18 scans and 40 guesses with the bonds half made, and refined the lowest, which it also tried at 24 other places. Another learned potential climbed from 32 copies of the lowest tops. DFT tried 3 of the lowest paths, and a lower one may exist. Moves between sites and conformers are taken to be faster than the step. One calculator jumped between all these structures, which is the likely cause of any warning on its trajectory's energy.", "known_errors": ["Against 15 barriers of small molecules on Ru, Rh, Ir and NiAl, derived from measurements (three are those of functionals that match molecular beams, one of them RPBE), the mean absolute error was 0.41 eV (46% of the mean size) in rev-vdW-DF2, 0.50 (55%) in r²SCAN+rVV10, 0.35 (39%) in optB88-vdW and 0.16 (18%) in RPBE. On average rev-vdW-DF2 put the 7 from the gas 0.56 eV (77%) too low, the 5 splittings on the surface 0.29 eV (31%) too low and the 3 recombinations 0.28 eV (22%) too high. In rev-vdW-DF2, 29 differences between them of over 0.2 eV (0.87 on average) were 58% off, and 86% had the right sign. So rev-vdW-DF2 missed our pass mark (0.2 eV and 25%, with differences under 50% off and 85% right in sign). RPBE met it. Trends between faces are barely tested. No measured case had a halogen, a precursor or a large ligand, or was on Mo or a silicide.", "A random 162 steps were searched again on PET-MAD alone, about three times as hard and from another seed. In rev-vdW-DF2 its top was over 0.1 eV lower (about 14% of a typical barrier) in 24, and that much higher in 11. Only 10 of the lower ones were converged saddles that lead to the products, and those were at most 0.5 eV lower.", "As a test of the program alone, VASP made r²SCAN+rVV10 single points on the same structures for 1099 steps of smaller fragments without spin. Its barriers differed from our DFT code's by a mean 0.004 eV (0.6% of their mean size), and by at most 0.03."], "outcome": "The top is a saddle that was converged on DFT's forces, with a negative curvature along its mode. DFT relaxations from its two sides gave the structures before and after it. Those could stop at 0.05 eV/Å, so either may be a shelf and no true minimum.", "top_above_the_reactants_eV": {"rev-vdW-DF2": 1.77, "r²SCAN+rVV10": 1.82, "optB88-vdW": 1.81, "RPBE": 1.82, "range": "0.05 eV, 3% of their mean size (0.05 eV without RPBE)"}, "top_above_the_free_molecule_eV": {"rev-vdW-DF2": -0.19, "r²SCAN+rVV10": -0.59, "optB88-vdW": -0.05, "RPBE": 0.68, "range": "1.27 eV, 336% of their mean size (0.54 eV without RPBE)", "signs": "differ, but only by RPBE's"}, "reaction_energy_eV": {"rev-vdW-DF2": 0.85, "r²SCAN+rVV10": 0.81, "optB88-vdW": 0.84, "RPBE": 0.82, "range": "0.04 eV, 5% of their mean size (0.04 eV without RPBE)", "signs": "agree"}, "rates": {"about": "By transition-state theory, at kT/h over the highest in free energy of the top and the two sides, with no tunnelling, diffusion or count of equivalent paths. Where two fragments meet, a constant is per site, and is to be multiplied by both coverages. The adsorbate's atoms vibrate harmonically on a rigid slab, with imaginary modes and those under 50 cm⁻¹ raised to that, which understates the entropy of what is loosely bound.", "°C": [200, 300, 400], "forward": {"rev-vdW-DF2_zero_point_change_to_the_top_eV": -0.18, "rev-vdW-DF2_prefactor_over_the_top_at_300_°C_per_s": "1.5e+13", "log10_rate_constant_per_s": {"rev-vdW-DF2": [-3.9, -0.8, 1.3], "r²SCAN+rVV10": [-4.3, -1.2, 1.0], "optB88-vdW": [-4.3, -1.1, 1.1], "RPBE": [-4.4, -1.3, 0.9], "range": [0.5, 0.5, 0.4], "range_without_RPBE": [0.4, 0.4, 0.3]}}, "backward": {"rev-vdW-DF2_zero_point_change_to_the_top_eV": -0.06, "rev-vdW-DF2_prefactor_over_the_top_at_300_°C_per_s": "5.1e+12", "log10_rate_constant_per_s": {"rev-vdW-DF2": [3.4, 5.1, 6.3], "r²SCAN+rVV10": [2.5, 4.4, 5.6], "optB88-vdW": [3.0, 4.7, 5.9], "RPBE": [2.6, 4.4, 5.7], "range": [0.9, 0.7, 0.7], "range_without_RPBE": [0.9, 0.7, 0.7]}}, "from_the_gas": {"about": "Of an ideal gas that is trapped at every collision, and then either leaves or takes this step, on 15 sites a nm².", "collisions_per_site_and_s_at_10_Pa": [12000.0, 11000.0, 10000.0], "log10_chance_per_collision": {"rev-vdW-DF2": [-1.5, -2.0, -2.2], "r²SCAN+rVV10": [0.0, 0.0, -0.1], "optB88-vdW": [-3.0, -3.2, -3.3], "RPBE": [-10.8, -9.6, -8.7], "range": [10.8, 9.6, 8.6], "range_without_RPBE": [3.0, 3.2, 3.2]}}}, "in_rev-vdW-DF2": {"apart": {"CHCOH*": "C to 3 Cu (×2)", "CCOH*": "C to 3 Cu; C to 1 Cu", "H*": "H to 3 Cu"}, "along_the_path": {"before": {"eV_against_the_top_on_the_structures_mesh": -1.8, "parting_C1–H2_Å": 1.1, "bonded": "C to 3 Cu (×2)"}, "top": {"eV_against_the_top_on_the_structures_mesh": 0.0, "parting_C1–H2_Å": 1.7, "bonded": "C to 3 Cu; H to 1 Cu; C to 2 Cu"}, "after": {"eV_against_the_top_on_the_structures_mesh": -0.8, "parting_C1–H2_Å": 2.91, "bonded": "C to 3 Cu; H to 3 Cu; C to 2 Cu"}}, "at_the_top": {"bonds_to_the_slab_Å": {"C1–Cu(s)": [1.95, 1.96, 2.03], "H2–Cu(s)": [1.64], "C3–Cu(s)": [2.08, 2.18]}, "own_bonds_Å": {"C1–C3": 1.35, "C3–O4": 1.35, "O4–H5": 0.98}, "bader_charge_e": -0.7, "bader_charges_e": {"C1": -0.47, "H2": -0.08, "C3": 0.34, "O4": -1.06, "H5": 0.57}, "work_function_eV": {"clean": 5.02, "with_it": 4.84}, "d_band_centre_of_the_bonded_atoms_when_clean_eV": -2.44, "largest_move_of_a_slab_atom_Å": 0.24, "wavenumbers_cm-1": "1058i 76 150 224 303 329 368 427 514 609 1005 1220 1306 1468 3607", "structure_Å": "C1 0.00 0.00 1.20; H2 -1.68 -0.22 1.35; C3 0.89 -0.90 1.67; O4 0.89 -1.52 2.87; H5 1.64 -2.15 2.89; Cu(s) 1.17 1.03 0.00; Cu(s) -0.15 -1.51 -0.14; Cu(s) -1.40 0.91 0.19; Cu(s) 2.35 -1.27 0.22"}}, "notes": ["No barrier was sought between the gas and its adsorbed state."], "run_times": ["a search for a fragment's poses with the learned potential PET-MAD (69 atoms): 470 s on 16 vCPUs (AMD EPYC).", "a search for a step's saddles with the learned potential PET-MAD (69 atoms): 437 s on 16 vCPUs (AMD EPYC).", "rev-vdW-DF2 search for a saddle and its ends in our DFT code, with the learned potential PET-MAD choosing the steps (69 atoms): 1,044 s on 16 vCPUs (Intel Xeon).", "rev-vdW-DF2 relaxation of a slab in our DFT code (64 atoms): 33 s on 16 vCPUs (AMD EPYC).", "rev-vdW-DF2 single point on a slab in our DFT code, with a search for lower electronic states, 3 runs (64 to 69 atoms): 61 to 818 s each on 16 vCPUs (AMD EPYC, Intel Xeon).", "r²SCAN+rVV10 single point on a slab in our DFT code, with a search for lower electronic states, 2 runs (64 to 69 atoms): 156 to 168 s each on 16 vCPUs (AMD EPYC).", "optB88-vdW single point on a slab in our DFT code, with a search for lower electronic states, 2 runs (64 to 69 atoms): 51 to 52 s each on 16 vCPUs (AMD EPYC).", "RPBE single point on a slab in our DFT code, with a search for lower electronic states, 2 runs (64 to 69 atoms): 42 to 56 s each on 16 vCPUs (AMD EPYC).", "searches for saddles and their ends with a learned potential, and not DFT (69 atoms): 21 s on one shared H100.", "rev-vdW-DF2 force constants of an adsorbate by finite differences in our DFT code (69 atoms): 498 s on 16 vCPUs (Intel Xeon)."]}